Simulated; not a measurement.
{"formula": "Sr2NiRhO6", "space_group": "I4/m", "property": "phonon spectrum", "method": {"name": "harmonic phonons by finite displacements in r²SCAN+U", "program": "The DFT code for the forces and phonopy 4.13 for the interpolation, with our own scripts for the force constants and sums", "known_error": "In our tests of r²SCAN on magnetic insulators, mostly with a U, the highest optical frequency at Γ, without any longitudinal shift, was typically 1% from the measured one and at worst 35% (17 crystals), and the entropy, which lacks the spins' part, up to 22% too low (4)."}, "notes": ["The force constants are from frozen waves at 8 distinct wavevectors, on a superlattice that is at least 10 Å across.", "In its magnetic state the force constants repeat in a cell 2 times the primitive one, in which modes are counted.", "The LO–TO splitting is from Born charges and ε∞ found by perturbation theory with PBEsol+U, on the crystal as relaxed in PBEsol+U, with a U of 6.2 eV on Ni and 3.5 eV on Rh, so the longitudinal modes and the highest frequency are less sure than the rest.", "The modes are counted in a larger cell than the crystal's primitive one, and each wave holds several of the crystal's own. So Γ, the zone's boundary and a wave that doubles the cell are here the larger cell's, and no frequency counts as the crystal's value at one of those.", "The sums over the modes are given whether or not the crystal survives to each temperature, and leave out anharmonicity, thermal expansion and the spins' part.", "An instability between the calculated wavevectors could be missed, as could a weak one to a uniform strain.", "The Debye temperature is that of a Debye spectrum with the same mean frequency, and can lie far from the usual one, which rests on the sound waves.", "The dispersion's lines are in the reciprocal axes of the conventional cell, and run from Γ up to the wave that doubles the cell in which modes are counted, so each point also has the modes that are folded onto it. A point with * is interpolated, which is least sure for the lowest branches, and can make a real mode imaginary. At ζ = 0 the longitudinal modes have their shift for that direction. The moments make some equivalent directions unlike. Each line is only one of those, and its indices don't say which.", "Wavevectors q are in the reciprocal axes of the conventional cell.", "The remaining notes are on the crystal's structure and ground state.", "r²SCAN+U can choose the wrong magnetic order, or give one to a crystal that really has none."], "caution": "The crystal's structure or ground state is in some doubt; see the notes after the results.", "values": {"has_imaginary_modes": false, "highest_frequency_cm-1": 710, "dispersion_in_the_larger_cell_cm-1": {"(ζ, 0, 0)": {"ζ = 0": [0, 0, 0, 61, 63, 94, 95, 95, 97, 101, 120, 140, 141, 142, 145, 145, 150, 155, 167, 171, 194, 216, 226, 228, 228, 234, 234, 235, 243, 258, 284, 289, 292, 302, 309, 310, 339, 345, 354, 361, 380, 384, 393, 395, 398, 401, 418, 433, 511, 525, 533, 589, 598, 600, 602, 605, 637, 650, 671, 694], "ζ = 1/4*": [40, 47, 87, 89, 91, 94, 96, 99, 101, 106, 108, 135, 140, 142, 146, 153, 154, 164, 167, 179, 207, 208, 210, 216, 225, 233, 235, 236, 243, 259, 284, 287, 295, 302, 304, 318, 346, 349, 358, 359, 375, 377, 389, 393, 404, 411, 419, 434, 519, 533, 542, 571, 589, 590, 595, 597, 658, 666, 678, 700], "ζ = 1/2": [71, 78, 79, 81, 98, 100, 111, 113, 114, 116, 119, 121, 145, 149, 162, 165, 170, 171, 176, 178, 178, 182, 207, 210, 228, 230, 234, 236, 256, 258, 280, 280, 291, 298, 317, 320, 349, 351, 362, 365, 374, 377, 378, 387, 416, 417, 426, 427, 534, 544, 550, 555, 573, 579, 591, 591, 666, 677, 695, 702]}, "(ζ, ζ, 0)": {"ζ = 0": [0, 0, 0, 61, 63, 94, 95, 95, 97, 101, 120, 140, 141, 142, 145, 145, 150, 155, 167, 171, 194, 216, 226, 228, 228, 234, 234, 235, 243, 258, 284, 290, 292, 302, 309, 310, 339, 345, 354, 364, 380, 384, 393, 395, 395, 401, 418, 433, 511, 525, 533, 589, 598, 600, 602, 604, 637, 653, 667, 694], "ζ = 1/4*": [29, 71, 81, 87, 93, 100, 101, 105, 111, 119, 120, 125, 129, 147, 152, 157, 161, 166, 171, 177, 179, 207, 219, 223, 229, 234, 235, 236, 244, 260, 286, 289, 301, 301, 307, 315, 342, 350, 355, 364, 365, 383, 386, 400, 410, 412, 423, 432, 519, 539, 550, 559, 588, 593, 603, 608, 649, 666, 671, 696], "ζ = 1/2": [35, 38, 85, 85, 105, 105, 109, 110, 110, 112, 135, 136, 144, 146, 150, 150, 150, 150, 166, 168, 221, 222, 232, 233, 238, 238, 242, 245, 252, 254, 289, 291, 313, 314, 320, 321, 341, 343, 343, 344, 373, 374, 394, 398, 427, 428, 429, 430, 518, 522, 587, 588, 600, 603, 609, 615, 635, 640, 671, 672]}, "(0, 0, ζ)": {"ζ = 0": [0, 0, 0, 61, 63, 94, 95, 95, 97, 101, 120, 140, 141, 142, 143, 145, 145, 150, 170, 171, 194, 215, 227, 228, 229, 234, 235, 243, 244, 254, 284, 289, 292, 302, 309, 310, 344, 345, 361, 368, 380, 384, 393, 395, 396, 401, 418, 432, 511, 525, 533, 598, 600, 601, 602, 605, 637, 649, 665, 694], "ζ = 1/4*": [30, 30, 63, 81, 81, 89, 92, 108, 108, 110, 120, 139, 140, 140, 140, 143, 145, 146, 170, 182, 199, 204, 204, 205, 224, 242, 243, 245, 245, 246, 288, 289, 293, 299, 304, 307, 349, 351, 360, 366, 382, 386, 391, 393, 402, 406, 417, 428, 520, 526, 531, 577, 599, 601, 603, 605, 649, 654, 677, 695], "ζ = 1/2": [60, 60, 60, 60, 107, 107, 117, 117, 117, 117, 124, 124, 137, 137, 138, 138, 162, 162, 165, 165, 179, 179, 212, 212, 219, 219, 246, 246, 247, 247, 292, 292, 297, 297, 300, 300, 356, 356, 360, 360, 387, 387, 389, 389, 412, 412, 418, 418, 528, 528, 546, 546, 600, 600, 604, 604, 657, 657, 692, 692]}}, "density_of_states": {"bin_width_cm-1": 40, "percent_of_modes": [0, 4, 14, 8, 10, 10, 5, 8, 5, 9, 7, 0, 0, 5, 6, 1, 4, 3]}, "mean_frequency_cm-1": 307, "mean_frequency_by_element_cm-1": {"Sr": 126, "Ni": 220, "Rh": 271, "O": 387}, "debye_temperature_of_the_mean_frequency_K": 588, "widest_gap_cm-1": 77, "branch_groups": [{"branches": 36, "range_cm-1": [0, 325], "kinetic_energy_percent": {"O": 40, "Sr": 33, "Ni": 16, "Rh": 11}}, {"branches": 12, "range_cm-1": [339, 434], "kinetic_energy_percent": {"O": 86, "Rh": 12}}, {"branches": 8, "range_cm-1": [511, 615], "kinetic_energy_percent": {"O": 92}}, {"branches": 4, "range_cm-1": [635, 710], "kinetic_energy_percent": {"O": 94}}], "zero_point_energy_meV_per_atom": 57.0, "vibrational_free_energy_meV_per_atom": {"50 K": 57, "100 K": 55, "200 K": 44, "298 K": 24, "600 K": -73, "1000 K": -259}, "vibrational_entropy_J_per_K_mol_atoms": {"50 K": 1.6, "100 K": 6.1, "200 K": 15.3, "298 K": 22.7, "600 K": 38.2, "1000 K": 50.5}, "isochoric_heat_capacity_J_per_K_mol_atoms": {"50 K": 3.8, "100 K": 9.6, "200 K": 16.8, "298 K": 20.3, "600 K": 23.5, "1000 K": 24.4}, "isochoric_specific_heat_at_298_K_J_per_g_K": 0.468, "mean_on_site_force_constant_N_per_m": {"Sr": 97, "Ni": 183, "Rh": 610, "O": 169}, "rms_displacement_along_one_axis_at_298_K_Å": {"Sr": 0.089, "Ni": 0.066, "Rh": 0.058, "O": 0.099}, "rms_displacement_along_one_axis_at_0_K_Å": {"Sr": 0.042, "Ni": 0.038, "Rh": 0.03, "O": 0.061}, "rms_displacement_by_axis_at_298_K_Å": {"Sr": {"c": 0.092, "perpendicular to c": 0.088}, "Ni": {"c": 0.068, "perpendicular to c": 0.065}, "Rh": {"c": 0.06, "perpendicular to c": 0.058}, "O": {"c": 0.105, "perpendicular to c": 0.096}}}, "structure": {"cell": {"a": 5.5, "c": 7.932}, "sites": [["Sr", "4d", 0, 0.5, 0.25], ["Ni", "2a", 0, 0, 0], ["Rh", "2b", 0, 0, 0.5], ["O", "4e", 0, 0, 0.257], ["O", "8h", 0.2156, 0.2962, 0]], "relaxed_in": "r²SCAN+U (U = 2.4 eV on Ni)", "starting_structure": "a calculated one from the Alexandria database"}, "ground_state": {"method": "r²SCAN+U", "program": "dft", "energy_above_hull_meV_per_atom": 0, "magnetic_order": "antiferromagnetic"}, "notes_on_the_results": {"notes": ["At Γ the optical modes are at 61, 63, 94, 95, 95, 97, 101, 120, 140, 141, 142, 143, 145, 145, 150, 167, 171, 194, 215, 226, 228, 228, 234, 234, 235, 243, 244, 284, 289, 292, 302, 309, 310, 339, 345, 354, 361, 368, 380, 384, 393, 395, 401, 418, 432, 511, 525, 533, 589, 598, 600, 601, 602, 605, 637, 665 and 694 cm⁻¹. That is without the field of a longitudinal wave, which raises no mode above the highest.", "On the zone's boundary, where a wave doubles the cell, the lowest mode at each point is 35 cm⁻¹ at q = (1/2, 1/2, 0), 60 cm⁻¹ at q = (0, 0, 1/2), 67 cm⁻¹ at q = (1/2, 0, 0), 73 cm⁻¹ at q = (1/2, 0, 1/2) and 91 cm⁻¹ at q = (1/2, 1/2, 1/2). The softest has 64% of its kinetic energy on O and 35% on Sr. O moves furthest.", "The forces are those of its calculated antiferromagnetic order at 0 K.", "The remaining notes are on the crystal's structure and ground state.", "In its magnetic order, a distortion shifts atoms by up to 0.04 Å, which is averaged out in the structure that is given.", "The crystal has moments on Rh, which has no U, and in our tests on such compounds the gap in r²SCAN+U was typically a third of HSE06's.", "The ground state leaves out spin–orbit coupling, which is strong on Rh, and can change or remove the moments, and with them the order and any gap."]}, "run_times": {"this_property": ["r²SCAN+U single point, 151 runs (spin-polarised): from 66 s (40 atoms, 128 k-points) to 5.1 min (80 atoms, 64 k-points) on 16 vCPUs (AMD EPYC), summing to 8.0 h.", "PBEsol+U single point, 8 runs (40 atoms, spin-polarised): from 9 s (24 k-points) to 32 s (96 k-points) on 16 vCPUs (AMD EPYC), summing to 2.0 min.", "PBEsol+U search for the lowest filling of the orbitals (40 atoms, 6 k-points, spin-polarised, light settings): 55 s on 4 vCPUs (AMD EPYC).", "PBEsol+U relaxation (40 atoms, 54 k-points, spin-polarised, 7 steps): 49 s on 16 vCPUs (AMD EPYC).", "PBEsol+U single point with band energies, 3 runs (40 atoms, 90 k-points, spin-polarised): from 28 s (bands at 15 k-points) to 86 s (bands at 105 k-points) on 16 vCPUs (AMD EPYC), summing to 2.9 min.", "PBEsol+U DFPT permittivity and Born charges with their ground state (40 atoms, 90 k-points, further k-points of its own for the field's response, spin-polarised): 11 min on 16 vCPUs (AMD EPYC).", "phonopy, phonon spectrum and thermal properties from given force constants (20 atoms): 6 s on 4 vCPUs (AMD EPYC).", "phonopy, phonon density of states from given force constants (20 atoms): 3 s on 4 vCPUs (AMD EPYC).", "phonopy, phonon dispersion from given force constants (20 atoms): 1 s on 4 vCPUs (AMD EPYC).", "Together these used 133 vCPU-hours."]}}